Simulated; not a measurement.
{"formula": "Ba3Tb2P4S16", "space_group": "Pbcn", "property": "relaxed structure and ground state", "method": {"name": "vdW-DF3-opt2", "program": "VASP 6.6.1", "in_general": "The crystal is relaxed with density functional theory in VASP, a plane-wave PAW code, using vdW-DF3-opt2, a nonlocal van der Waals functional, with spin. DFT starts from a learned potential's guess (PET-MAD or PET-OMat) where that lies near the starting structure, and from the starting structure too where the guess goes far. A few collinear magnetic orders are tried wherever a moment survives, and the relaxation keeps the starting symmetry unless such an order lowers it. All this is at 0 K, for perfectly ordered crystals, without zero-point energy, spin–orbit coupling or a Hubbard U. VASP gives the energies, forces and stresses, and our own optimiser moves the atoms and the cell, with the stress corrected for the finite cutoff.", "caveats": ["Holding 4f in the core can leave false steps in formation energy against La and Lu, which keep it in the valence. We haven't measured them in vdW-DF3-opt2. A frozen 4f shell overstates the lanthanides' contraction. In our r²SCAN tests against measured cells, insulators' volumes were typically 2% too large with Pr or Nd and 1 to 2% too small with Dy to Tm, against 0.5% too large with Y, La or Lu.", "Our PAW files hold the 4f electrons of Tb in the core, as those of a trivalent ion, so its 4f moments and levels are left out unless a method treats that shell by name."]}, "notes": ["Tb is calculated as trivalent, with its 4f electrons held in the core, so their moment and levels are left out.", "Holding 4f in the core can leave false steps in formation energy against La and Lu, which keep it in the valence. We haven't measured them in vdW-DF3-opt2. A frozen 4f shell overstates the lanthanides' contraction. In our r²SCAN tests against measured cells, insulators' volumes were typically 2% too large with Pr or Nd and 1 to 2% too small with Dy to Tm, against 0.5% too large with Y, La or Lu."], "structure": {"cell": {"a": 18.999, "b": 10.213, "c": 12.576}, "sites": [["Ba", "4c", 0, 0.1193, 0.25], ["Ba", "8d", 0.2282, 0.2147, 0.6137], ["Tb", "8d", 0.074, 0.3709, 0.8877], ["P", "8d", 0.1036, 0.4953, 0.1398], ["P", "8d", 0.1308, 0.057, 0.9534], ["S", "8d", 0.0152, 0.3862, 0.0996], ["S", "8d", 0.0303, 0.1167, 0.9152], ["S", "8d", 0.0692, 0.3164, 0.6687], ["S", "8d", 0.1463, 0.0655, 0.1172], ["S", "8d", 0.1499, 0.125, 0.3956], ["S", "8d", 0.1539, 0.4332, 0.2717], ["S", "8d", 0.1706, 0.4948, 0.5133], ["S", "8d", 0.1937, 0.2047, 0.8881]], "relaxed_in": "vdW-DF3-opt2", "starting_structure": "a measured one from the Crystallography Open Database", "before_relaxation": {"space_group": "Pbcn", "cell": {"a": 19.113, "b": 10.261, "c": 12.616}, "sites": [["Ba", "4c", 0, 0.1196, 0.25], ["Ba", "8d", 0.2278, 0.2111, 0.6112], ["Tb", "8d", 0.0736, 0.3715, 0.887], ["P", "8d", 0.1027, 0.4954, 0.1397], ["P", "8d", 0.1312, 0.0609, 0.9514], ["S", "8d", 0.0163, 0.3868, 0.1001], ["S", "8d", 0.0316, 0.1175, 0.9142], ["S", "8d", 0.0695, 0.3189, 0.6675], ["S", "8d", 0.1469, 0.0689, 0.1127], ["S", "8d", 0.1503, 0.1181, 0.3945], ["S", "8d", 0.1528, 0.4327, 0.2698], ["S", "8d", 0.1684, 0.4938, 0.5139], ["S", "8d", 0.1929, 0.2058, 0.8854]]}}, "values": {"volume_Å3_per_atom": 24.4, "density_g_per_cm3": 3.72, "formation_energy_eV_per_atom": -1.256, "band_gap_eV": 2.21, "least_direct_gap_eV": 2.22, "magnetic_order_without_4f_moments": "none"}, "measured": ["The calculation began from the structure of COD 4000674 (Klawitter et al., Chemistry of Materials, 2005, doi:10.1021/cm051860n)."], "notes_on_the_results": {"notes": ["Relaxed Ba₃Tb₂P₄S₁₆: space group Pbcn, 100 atoms in the primitive cell, 24.40 Å³ per atom, 3.72 g/cm³", "Neighbours: Ba1 has 8 S at 3.23 to 3.39 Å. Ba2 has 9 S at 3.21 to 3.51 Å. Tb has 8 S at 2.75 to 3.01 Å. P1 and P2 have 4 S at 2.02 to 2.09 Å. S1 and S3 have 1 P at 2.06 to 2.08 Å, 2 Tb at 2.81 to 3.01 Å and 1 Ba at 3.27 to 3.33 Å. S2 and S6 have 1 P at 2.02 to 2.06 Å, 1 Tb at 2.75 to 2.90 Å and 1 Ba at 3.23 to 3.35 Å. S4 has 1 P at 2.08 Å and 3 Ba (1 at 3.26, 1 at 3.27 and 1 at 3.29 Å). S5 has 1 P at 2.03 Å and 2 Ba at 3.25 and 3.39 Å. S7 and S8 have 1 P at 2.04 to 2.09 Å, 1 Tb at 2.78 to 2.84 Å and 2 Ba at 3.21 to 3.51 Å. The shortest Ba–P distance is 3.81 Å.", "Formation energy: −1.256 eV per atom, from bcc Ba (space group Im-3m), hcp Tb (space group P6_3/mmc), black P (space group Cmce; measured enthalpies usually start from red P or else from white P, which lies higher) and orthorhombic S₈ (space group Fddd).", "Magnetism: no moments survive from a start with parallel spins. Tb's 4f moment is left out, since its 4f electrons are held in the core.", "Band gap (vdW-DF3-opt2): 2.21 eV, indirect, from Γ to a point near k = (0.06, 0.18, 0.2). At their nearest, the two edges' k-points lie 0.15 Å⁻¹ apart. The least direct gap is 2.22 eV, at a point near k = (0, 0, 0.17). Here k is in the reciprocal axes of the conventional cell."]}, "run_times": {"this_calculation": ["The learned potential PET-OMat, first guess at the structure, which DFT may not use (100 atoms): 12 s on 4 vCPUs (Intel Xeon).", "VASP, vdW-DF3-opt2 single point, 2 runs (100 atoms): 23 min (4 k-points, spin-polarised, light settings) and 28 min (12 k-points) on 32 vCPUs (AMD EPYC).", "The learned potential PET-OMat, finite-difference Hessian to precondition DFT's relaxation (100 atoms): 21 s on 4 vCPUs (AMD EPYC).", "VASP, vdW-DF3-opt2 relaxation (100 atoms, 4 k-points, 5 steps): 91 min on 32 vCPUs (AMD EPYC).", "VASP, vdW-DF3-opt2 single point with band energies (100 atoms, 4 k-points, bands at 65 k-points): 2.3 h on 32 vCPUs (AMD EPYC).", "Together these used 149 vCPU-hours."]}}